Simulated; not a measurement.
{"formula": "Zr9Pt11", "space_group": "I4/m", "property": "plasma frequency and Fermi velocity", "method": {"name": "r²SCAN", "program": "The DFT code and BoltzTraP2 26.3.1", "known_error": "In our tests on 28 metals, its plasma frequencies missed the measured ones by 13% in the median and were mostly too high, most of all in the magnets Fe and FeSn, at 1.7 and 2.6 times the measured."}, "notes": ["BoltzTraP2 interpolated the bands from 644 irreducible k-points. The sums over the Fermi surface are at 300 K, without spin–orbit coupling. The plasma frequency is Drude's, unscreened. All electrons are taken to have one mean free path λ, which isn't calculated. Correlations that make electrons heavier are left out."], "values": {"plasma_frequency_eV": 2.48, "rms_fermi_velocity_1e5_m_per_s": 2.78, "resistivity_times_mean_free_path_1e-16_ohm_m2": 23.5, "lowest_plasma_frequency_eV": 2.33, "highest_plasma_frequency_eV": 2.74, "resistivity_times_mean_free_path_along_best_axis_1e-16_ohm_m2": 19.6, "resistivity_times_mean_free_path_along_worst_axis_1e-16_ohm_m2": 26.0}, "structure": {"cell": {"a": 10.432, "c": 6.812}, "sites": [["Zr", "2a", 0, 0, 0], ["Zr", "8h", 0.0951, 0.3076, 0], ["Zr", "8h", 0.2492, 0.5819, 0], ["Pt", "2b", 0, 0, 0.5], ["Pt", "4d", 0, 0.5, 0.25], ["Pt", "16i", 0.115, 0.7708, 0.2086]], "relaxed_in": "r²SCAN", "starting_structure": "a calculated one from the Materials Project"}, "ground_state": {"method": "r²SCAN", "program": "dft", "energy_above_hull_meV_per_atom": 98, "magnetic_order": "none"}, "notes_on_the_results": {"notes": ["The plasma frequency is 2.33 eV in the ab plane and 2.74 along c, with a root mean square of 2.48. On their own k-mesh, these sums have 0.56 states per eV and atom at the Fermi level.", "The resistivity times λ is 26.0 × 10⁻¹⁶ Ω m² in the ab plane and 19.6 along c, with a harmonic mean of 23.5."]}, "run_times": {"this_property": ["r²SCAN single point with band energies, 7 runs (20 atoms, 160 k-points): from 18 s (bands at 42 k-points) to 1.7 min (bands at 644 k-points) on 16 vCPUs (AMD EPYC), summing to 6.3 min.", "BoltzTraP2, band interpolation and Boltzmann transport, 4 runs (20 atoms, 10 bands): from 2 s (42 irreducible k-points) to 5 s (644 irreducible k-points) on 4 vCPUs (AMD EPYC), summing to 13 s.", "Together these used 1.7 vCPU-hours."]}}